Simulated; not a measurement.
{"formula": "Sb(SeO3)2", "space_group": "R3", "property": "Mössbauer parameters", "of": {"nucleus": "121Sb"}, "method": {"name": "r²SCAN+rVV10", "program": "dft", "known_error": "In our tests its isomer shifts missed 16 measured ones by 0.5 mm/s on average, and its quadrupole couplings missed 83 measured ones of various elements, three of them Sb's, by 10% in the median."}, "notes": ["The parameters are for atoms at rest. Velocities are for the γ ray of 37.13 keV. The coupling is eQVzz, for the ground level's tabulated quadrupole moment Q of −543 mb (Stone, IAEA, INDC(NDS)-0833, 2021).", "The isomer shift is against InSb, from the density at the nucleus by a straight line that is fitted to the measured shifts of 16 sites. In our tests that line put InSb itself at +0.47 mm/s, and not at zero. How well it ranks similar crystals hasn't been tested.", "Spin–orbit coupling is left out, which can move the gradients at and beside Sb. In our tests it moved some heavy elements' by next to nothing, and Bi's in Bi₂Se₃ by over half."], "structure": {"cell": {"a": 4.98, "c": 18.724}, "sites": [["Sb", "3a", 0, 0, 0], ["Se", "3a", 0, 0, 0.2253], ["Se", "3a", 0, 0, 0.4419], ["O", "9b", 0.028, 0.6807, 0.9302], ["O", "9b", 0.0287, 0.3475, 0.0701]], "relaxed_in": "r²SCAN+rVV10", "starting_structure": "a calculated one from the Alexandria database"}, "values": {"sites": {"Sb": {"isomer_shift_mm_per_s": -3.09, "quadrupole_coupling_mm_per_s": 1.49, "Vzz_1e21_V_per_m2": -3.4, "asymmetry": 0, "Vzz_axis": "along c"}}}, "ground_state": {"method": "r²SCAN+rVV10", "program": "dft", "energy_above_hull_meV_per_atom": 127, "magnetic_order": "none"}, "notes_on_the_results": {"notes": ["By Löwdin's projections, Sb's valence shell holds 1.47 s and 1.64 p electrons, of which the p orbital along the axis of Vzz holds 0.56 electrons, and the two across it 0.54 each on average. These counts move charge from anions to cations, so they compare only between sites with like neighbours, and to about 0.03 electron. In our tests an imbalance of under 0.2 electron followed the gradient poorly. In a few test crystals an s electron was worth about −19 mm/s of shift, and a p electron +1."]}, "run_times": {"this_property": ["r²SCAN+rVV10 single point with electric field gradients, 2 runs (9 atoms): 14 s (1,568 k-points) and 35 s (4,000 k-points) on 16 vCPUs (AMD EPYC).", "r²SCAN+rVV10 single point (9 atoms, 700 k-points): 12 s on 16 vCPUs (AMD EPYC).", "Together these used 16 vCPU-minutes."]}}